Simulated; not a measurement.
{"formula": "C12H8MoN2O4Zn", "space_group": "P2_1/m", "property": "band gap", "method": {"name": "HSE06, without phonons or spin–orbit coupling, but for the values that name the coupling", "program": "dft", "known_error": "In our tests on 25 oxides of early transition metals to which it gave 2 to 4 eV, HSE06 missed the measured gap, mostly an edge of absorption, by 0.4 eV on average, and was usually too wide."}, "notes": ["Coordinates of k are in the reciprocal axes of the conventional cell."], "structure": {"cell": {"a": 8.681, "b": 6.336, "c": 10.572, "beta": 100.53}, "sites": [["N", "2e", 0.0669, 0.25, 0.3811], ["N", "2e", 0.1422, 0.25, 0.1461], ["H", "2e", 0.1325, 0.25, 0.5777], ["H", "2e", 0.1169, 0.25, 0.8273], ["H", "2e", 0.3079, 0.25, 0.0292], ["H", "2e", 0.5497, 0.25, 0.1894], ["H", "2e", 0.6183, 0.25, 0.9729], ["H", "2e", 0.6356, 0.25, 0.4299], ["H", "2e", 0.8272, 0.25, 0.8361], ["H", "2e", 0.8562, 0.25, 0.6173], ["Zn", "2e", 0.2896, 0.25, 0.3306], ["Mo", "2e", 0.4952, 0.25, 0.6768], ["C", "2e", 0.0331, 0.25, 0.4985], ["C", "2e", 0.0733, 0.25, 0.917], ["C", "2e", 0.1835, 0.25, 0.0318], ["C", "2e", 0.671, 0.25, 0.1774], ["C", "2e", 0.7093, 0.25, 0.0584], ["C", "2e", 0.7565, 0.25, 0.4161], ["C", "2e", 0.7893, 0.25, 0.2906], ["C", "2e", 0.8692, 0.25, 0.0431], ["C", "2e", 0.8787, 0.25, 0.5197], ["C", "2e", 0.9163, 0.25, 0.9226], ["C", "2e", 0.9485, 0.25, 0.2784], ["C", "2e", 0.9888, 0.25, 0.1529], ["O", "2e", 0.3568, 0.25, 0.775], ["O", "2e", 0.3972, 0.25, 0.5148], ["O", "4f", 0.3847, 0.5201, 0.2908]], "relaxed_in": "r²SCAN+rVV10", "starting_structure": "a measured one from the Crystallography Open Database"}, "values": {"band_gap_eV": 3.48, "gap_type": "indirect", "valence_top_at": "zone-boundary point k = (0.5, 0, 0)", "conduction_bottom_at": "zone-boundary point k = (0, 0, 0.5)", "least_direct_gap_eV": 3.55, "least_direct_gap_at": "zone-boundary point k = (0.5, 0, 0)", "band_gap_with_spin_orbit_eV": 3.48}, "ground_state": {"method": "r²SCAN+rVV10", "program": "dft", "energy_above_hull_meV_per_atom": 165, "band_gap_eV": 2.81, "magnetic_order": "none"}, "notes_on_the_results": {"notes": ["Spin–orbit coupling doesn't change the gap in r²SCAN on this structure, and so is taken not to change HSE06's."]}, "run_times": {"this_property": ["HSE06 single point with band energies (56 atoms, 18 k-points, bands at 6 k-points): 52 s on 32 vCPUs (AMD EPYC).", "r²SCAN single point, 2 runs (56 atoms): 8 s (18 k-points) and 19 s (72 k-points) on 16 vCPUs (AMD EPYC).", "r²SCAN single point with band energies, 2 runs (56 atoms, 18 k-points): 16 s (bands at 25 k-points) and 28 s (bands at 57 k-points) on 16 vCPUs (AMD EPYC).", "r²SCAN+SOC single point with band energies (56 atoms, 18 k-points, with a search for the band edges over many further k-points): 35 s on 16 vCPUs (AMD EPYC).", "Together these used 56 vCPU-minutes.", "Of these, the runs added for a study of the band edges with spin–orbit coupling (methods run: r²SCAN, r²SCAN+SOC) used 28 vCPU-minutes.", "A calculation may also rest on runs that weren't added for it."]}}